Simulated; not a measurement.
{"formula": "Pd13Ge2", "space_group": "P-1", "property": "surface energy and work function", "of": {"face": "(1 -2 1)", "termination": "Pd13Ge2, with Pd13Ge2 at 2.20 Å beneath it as cut"}, "method": {"name": "r²SCAN on a slab", "program": "dft", "known_error": "In our r²SCAN tests, work functions were 0.2 eV too low on average and up to 0.7 (37 faces of 16 crystals), and five elements' mean surface energies within 21% of measurement; compounds' are untested."}, "notes": ["The surface stress is rough: in our test on one face of a metal, it went from 0.8 to 1.9 N/m with the mesh and the thickness.", "The cut breaks 36.3 Pd–Pd (2.70 to 3.03 Å) and 9.8 Pd–Ge (2.44 to 2.86 Å) bonds per nm², for the two new faces together.", "The slab is bare and stoichiometric. A learned potential (PET-OMat) chose its cut and starting positions, from which r²SCAN relaxed it. A reconstruction may have been missed, and no other thickness was tried."], "values": {"surface_energy_J_per_m2": 1.42, "work_function_eV": 5.0, "tensile_surface_stress_averaged_over_directions_N_per_m": 2.7, "outer_atoms_move_out_from_slab_middle_A": {"Pd": {"least": -0.14, "greatest": 0.11}, "Ge": {"least": 0.01, "greatest": 0.14}}}, "structure": {"cell": {"a": 5.027, "b": 6.525, "c": 7.48, "alpha": 69.4, "beta": 78.65, "gamma": 80.85}, "sites": [["Pd", "1a", 0, 0, 0], ["Pd", "2i", 0.054, 0.4179, 0.7069], ["Pd", "2i", 0.2144, 0.1801, 0.2214], ["Pd", "2i", 0.252, 0.5949, 0.9465], ["Pd", "2i", 0.2759, 0.0005, 0.6457], ["Pd", "2i", 0.4432, 0.3889, 0.3932], ["Pd", "2i", 0.4797, 0.8021, 0.1409], ["Ge", "2i", 0.1614, 0.7846, 0.4466]], "relaxed_in": "r²SCAN", "starting_structure": "a calculated one from the Alexandria database", "slab": {"atoms": 75, "thickness_A": 11.0, "surface_cell": {"a": 8.15, "b": 12.83, "gamma": 76.8}}}, "ground_state": {"method": "r²SCAN", "program": "dft", "energy_above_hull_meV_per_atom": 32, "magnetic_order": "none"}, "run_times": {"this_property": ["The learned potential PET-OMat, first guess at the structure, which DFT may not use (15 atoms): 12 s on 4 vCPUs (AMD EPYC).", "The learned potential PET-OMat, screening and relaxations of candidate slabs, 4 runs (at most 112 atoms): from 34 s (1 face) to 5.0 min (19 faces) on 16 vCPUs (AMD EPYC), summing to 7.7 min.", "r²SCAN relaxation in a fixed cell, 3 runs (75 atoms, cell with vacuum, 5 steps): from 2.6 min to 3.7 min (both of those: 15 k-points) on 16 vCPUs (AMD EPYC), summing to 9.4 min.", "r²SCAN single point, 3 runs: from 44 s (15 atoms, 1,050 k-points) to 3.2 min (75 atoms, 33 k-points, cell with vacuum) on 16 vCPUs (AMD EPYC), summing to 6.9 min.", "r²SCAN single point, 2 runs (15 atoms): 2.3 min (990 k-points) and 4.3 min (928 k-points) on 4 vCPUs (Intel Xeon 6975P-C).", "r²SCAN single point (75 atoms, 35 k-points, cell with vacuum): 7 s on one H100 GPU.", "Together these used 6.9 vCPU-hours and 7 s of an H100.", "These runs were for 3 cuts of its faces together."]}}